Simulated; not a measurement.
{"formula": "LaRu2IrB2", "space_group": "Cmmm", "property": "Mössbauer parameters", "of": {"nucleus": "193Ir"}, "method": {"name": "r²SCAN", "program": "dft", "known_error": "These runs use's own PAW data, which differ from the ground state's."}, "notes": ["Spin–orbit coupling is left out, which can move the gradients at and beside Ir. In our tests it moved some heavy elements' by next to nothing, and Bi's in Bi₂Se₃ by over half."], "structure": {"cell": {"a": 5.654, "b": 9.637, "c": 2.999}, "sites": [["La", "2a", 0, 0, 0], ["Ir", "2c", 0.5, 0, 0.5], ["Ru", "4f", 0.25, 0.25, 0.5], ["B", "4i", 0, 0.3294, 0]], "relaxed_in": "r²SCAN", "starting_structure": "a guess, made by putting other elements into a structure that a learned potential had relaxed, and scaling its cell"}, "values": {"sites": {"Ir": {"isomer_shift_mm_per_s": 0.16, "quadrupole_splitting_mm_per_s": -3.09, "Vzz_1e21_V_per_m2": -20.1, "asymmetry": 0.01, "Vzz_axis": "along b"}}}, "ground_state": {"method": "r²SCAN", "program": "dft", "energy_above_hull_meV_per_atom": 41, "magnetic_order": "none"}, "notes_on_the_results": {"notes": ["The parameters are for atoms at rest. Velocities are for the γ ray of 73 keV. The splitting has the sign of eQVzz, for the ground level's tabulated quadrupole moment Q of +751 mb (Stone, IAEA, INDC(NDS)-0833, 2021).", "By Löwdin's projections in the DFT code, Ir's d orbitals hold 7.83 electrons, and dxy + dx²−y² − (dxz + dyz)/2 − dz² is +0.25, with z along the axis of Vzz. These counts move charge from anions to cations, so they compare only between sites with like neighbours, and to about 0.03 electron. A positive imbalance makes Vzz more positive, but uneven p orbitals, which aren't counted, often outweigh it.", "The isomer shift is against Ir metal, from the density at the nucleus by a straight line that is fitted to the measured shifts of 7 sites. So few sites make the known error itself unsure, and five of them are complex ions, which we calculated in salts of our own choice."]}, "run_times": {"this_property": ["r²SCAN single point with electric field gradients (6 atoms, 4,560 k-points): 76 s on 4 vCPUs (Intel Xeon).", "r²SCAN single point with electric field gradients on a coarser k-mesh as a check (6 atoms, 2,304 k-points): 47 s on 4 vCPUs (Intel Xeon).", "r²SCAN single point (6 atoms, 1,092 k-points): 18 s on 4 vCPUs (AMD EPYC).", "Together these used 9.4 vCPU-minutes."]}}